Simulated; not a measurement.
{"kind": "the pinning of a ferroelectric domain wall by a point defect", "material": "Hf₀.₅Zr₀.₅O₂ (ordered, in planes that alternate along c)", "phase": "the polar orthorhombic phase (Pca2₁), with its long axis a, its polar and spacer layers of oxygen stacked along b, and its polar axis c. Its non-polar parent is taken as the cubic fluorite", "condition": "on its own relaxed lattice", "wall": "180° wall on (100), with the tetragonal pattern kept and the polar layers in register", "domains": "B is A under the operation (−a,b,−c) about a cation's site of the cubic fluorite. The tetragonal pattern is the oxygen columns' alternating shift along a.", "route": "As the wall moves, each oxygen stays within its own tetrahedron of cations.", "defect": "Y in place of Hf, with a charge of −1", "site": "at (0, 0, 0) of the non-polar parent's cell", "method": "Plane-wave PAW DFT at 0 K, with no applied field and no zero-point energy, in our DFT code, whose builds are named with the runs below. The main method is r²SCAN+rVV10, on whose forces the structures were relaxed. The periodic cell has 192 sites and two walls, and is 42 Å long. Its vectors are held at the clean cell's, midway through a step. The defect repeats every 7.1 Å along the wall, one to 51 Å², and every energy is for that area. A uniform background balances its charge, with no correction. Its images make a charged sheet, whose field can attract a wall that is more polarisable than a domain. One wall was put at 6 places, 2.6 Å apart. At each, the defect began on its own site, wherever the switching had carried that, and its diffusion wasn't searched. Deep in a domain the defect lies 11.8 Å or more from either wall. Each time DFT relaxed it, the learned potential PET-MAD then relaxed 11 shaken copies, and DFT tried the lowest other forms that it found, and those from the wall's other places, if any. PET-MAD also relaxed up to 10 starts each time with one nearby oxygen moved by about 1 Å. DFT tried up to three low forms from those, and any like forms from the other places, short of a hop, which lowered none of the structures. A wall's stated distance leaves out any slide or lean of under a fifth of a step. At its lowest place, the host's moves and any empty site count from a clean cell whose wall lies only about there, which can shift them by 0.1 Å or more. A climbing elastic band joins each place to the next. It began on the clean wall's path, and on another too where PET-MAD found a lower one from other orders of the moving rows. The values in r²SCAN, PBEsol, LDA and HSE06 are single points on the main method's structures, stretched to each one's own lattice, which tend to agree better than separate relaxations would. Our DFT code's energies are on a shifted 2×2×1 k-mesh, at a cutoff of 540 eV (510 in HSE06). Its search for lower electronic states was on for each of those points, which were closed shells, without spin.", "numerical_checks": "For 55 cases in AlN, GaN and ZnO, a cell of 1.5 or 2 times the area, with longer columns, changed 54 bindings by 0.012 eV on average (7% of their mean size, and 0.15 eV at most, though some under 0.04 eV rose by half or more), and one by 0.22 eV, or 46% (GaN's N vacancy with a charge of +3, which took another form in the wider cell). But the barrier through the defect, less the clean wall's, fell in 46 of the 47 that have one, on average by about 100% of its mean size, and in nine enough to change its sign. For three defects in PbTiO₃, at 2.25 times the area, those two changes were 27% and 87%. For six at HfO₂'s Pbca wall, at twice the area, they were 7% and 104%, and for a charged vacancy the second changed sign. At another of HfO₂'s (010) walls three bindings fell by 8 to 38%, most for a charged vacancy that had held the wall partway through a step. So barriers, and such bindings, hold only for the cell that is named. Other walls of fluorites, and the niobates, hadn't been compared so. In 16 cases VASP's bindings on the same structures differed by 4% on average. Three times as many shaken copies changed none of 15 defects in AlN, HfO₂ and PbTiO₃ by over 1 meV, but shakes can miss a lower form altogether. Only fluorites can have had such starts, and the method says if they did. ", "series": ["The 180° wall on (100), with the tetragonal pattern kept and the polar layers in register, moving so that each oxygen stays within its own tetrahedron of cations, in Hf₀.₅Zr₀.₅O₂ (ordered, in planes that alternate along c), on its own relaxed lattice, with a defect at (0, 0, 0) of the non-polar parent's cell, in a supercell of 192 sites, changing the defect", "The 180° wall on (100), with the tetragonal pattern kept and the polar layers in register, moving so that each oxygen stays within its own tetrahedron of cations, with Y in place of a cation, with a charge of −1, at (0, 0, 0) of the non-polar parent's cell, in a supercell of 192 sites, changing the crystal"], "lab_check": "No measured wall energy, barrier or binding energy was found for HfO₂ or ZrO₂, so these values are unchecked. Of the first twelve 180° walls calculated in Hf₀.₅Zr₀.₅O₂, the main method's lowest is the one that is locally Pbca, which is the one that has been imaged (PMC8814215). That is a weak test, since earlier calculations agree. A preprint's line scans find more La at two of HfO₂'s walls than in the domains (arXiv:2603.15041), and our mark, set beforehand, was that La paired with a vacancy binds by over 0.05 eV at more than half of the walls. It does so at four of the six that were calculated, one of them by only 0.07 eV, and the other two give no binding, since the vacancy hops. That too is weak, as it tests only a sign, and our rule for telling a hop was settled after those runs.", "doubts": ["A free wall's step shifts one domain by 0.6 Å against the other. The fixed cell hinders that, which favours places midway through a step.", "Some of these results are doubtful; see the notes after them."], "frame": "The wall lies in the xy plane, with the domain A above it and B below, and a step moves it upwards, so that B grows. From the non-polar parent, A's cations are shifted against its anions towards +x, and B's towards −x, and at a 90° wall both towards +z as well. A row is a line of atoms along x.", "meanings": "The binding energy is how far the lowest of the wall's places lies below the defect deep in the domain that it prefers. It's about zero or negative for a defect that repels the wall. The highest climb is the largest rise from any place to a later one as the wall passes, where steps beyond those calculated are taken to have the clean barrier.", "binding_energy_eV": {"r²SCAN+rVV10": -0.04, "r²SCAN": -0.039, "PBEsol": -0.031, "LDA": -0.035, "HSE06": -0.026}, "energy_deep_in_B_less_that_deep_in_A_eV": {"r²SCAN+rVV10": -0.034, "r²SCAN": -0.035, "PBEsol": -0.028, "LDA": -0.027, "HSE06": -0.029}, "clean_wall's_barrier_eV": {"r²SCAN+rVV10": 0.281, "r²SCAN": 0.292, "PBEsol": 0.294, "LDA": 0.293, "HSE06": 0.297}, "barrier_of_the_step_through_the_defect_upwards_and_downwards_eV": {"r²SCAN+rVV10": [0.06, 0.058], "r²SCAN": [0.055, 0.053], "PBEsol": [0.078, 0.077], "LDA": [0.089, 0.088], "HSE06": [0.061, 0.06]}, "highest_climb_to_pass_the_defect_upwards_and_downwards_eV": {"r²SCAN+rVV10": [0.341, 0.375], "r²SCAN": [0.351, 0.386], "PBEsol": [0.348, 0.375], "LDA": [0.349, 0.377], "HSE06": [0.345, 0.37]}, "agreement": "The methods agree on the sign of the defect's binding energy to the wall, and span 35% of the largest value. The methods agree on the sign of the barrier of the step through the defect, as the mean of its two directions, less the clean wall's, and span 14% of the largest value. The methods agree on the sign of the highest climb to pass the defect, in the harder direction, less the clean wall's barrier, and span 22% of the largest value.", "as_the_wall_passes": {"states": ["defect deep in A", "wall 6.6 Å below the defect", "top of band 1", "wall 3.9 Å below the defect", "top of band 2", "wall 1.3 Å below the defect", "top of band 3", "wall 1.3 Å above the defect", "top of band 4", "wall 3.9 Å above the defect", "top of band 5", "wall 6.6 Å above the defect", "defect deep in B"], "energies_eV": {"r²SCAN+rVV10": [0.0, 0.045, 0.341, 0.006, 0.307, 0.144, 0.205, 0.147, 0.307, 0.005, 0.341, 0.049, -0.034], "r²SCAN": [0.0, 0.044, 0.351, 0.005, 0.325, 0.155, 0.21, 0.157, 0.326, 0.004, 0.351, 0.048, -0.035], "PBEsol": [0.0, 0.038, 0.348, 0.004, 0.317, 0.139, 0.217, 0.14, 0.317, 0.004, 0.348, 0.042, -0.028], "LDA": [0.0, 0.04, 0.349, 0.007, 0.309, 0.129, 0.218, 0.13, 0.309, 0.007, 0.348, 0.043, -0.027], "HSE06": [0.0, 0.035, 0.341, -0.003, 0.31, 0.139, 0.2, 0.14, 0.311, -0.003, 0.342, 0.038, -0.029]}}, "in_r²SCAN+rVV10": {"clean_wall_energy_mJ_per_m2": 250, "single_domain": {"lattice_Å": {"a": 5.251, "b": 5.039, "c": 5.063}, "change_of_polarisation_as_the_wall_passes_by_Berry_phases_µC_per_cm2": 107.8}, "deep_in_A": {"Y in place of Hf": {"distances_to_the_nearest_counter_ions_Å": [2.15, 2.22, 2.27, 2.28, 2.29, 2.33, 2.35, 3.19], "Bader_charge": 2.24}, "furthest_move_of_a_host_atom": "O, by 0.18 Å"}, "deep_in_B": {"Y in place of Hf": {"distances_to_the_nearest_counter_ions_Å": [2.15, 2.22, 2.27, 2.28, 2.29, 2.33, 2.35, 3.19], "Bader_charge": 2.24}, "furthest_move_of_a_host_atom": "O, by 0.19 Å"}, "at_the_lowest_of_the_wall's_places": {"Y in place of Hf": {"distances_to_the_nearest_counter_ions_Å": [2.16, 2.22, 2.26, 2.26, 2.31, 2.36, 2.36, 2.95], "Bader_charge": 2.25}, "furthest_move_of_a_host_atom": "O, by 0.19 Å"}}, "from_the_last_filled_level_to_the_first_empty_one_on_the_k-mesh_deep_in_A_deep_in_B_and_at_the_lowest_place_eV": {"about": "The charged sheet bends the bands across this cell, which can narrow these by 1 eV or more, and in a squat cell its images can widen them. So they're neither the crystal's gap nor a lone defect's level.", "r²SCAN+rVV10": [3.98, 4.08, 3.78], "HSE06": [5.03, 5.13, 4.86], "with_the_walls_and_no_defect": {"r²SCAN+rVV10": 4.38, "HSE06": 5.51}}, "structure_in_r²SCAN+rVV10": {"about": "The atoms within 3.9 Å of the defect at the lowest of the wall's places, in Å from it.", "atoms": ["Y 0.000 0.000 0.000", "O -0.885 -1.721 0.970", "O 1.293 1.115 1.415", "O 1.942 -0.962 -0.636", "O -0.798 -1.003 -1.861", "O -1.316 1.489 -1.180", "O -1.304 1.076 1.645", "O 1.276 1.457 -1.348", "O 1.588 -1.534 1.954", "O -3.258 -0.917 -0.579", "Zr 2.529 0.062 -2.340", "Zr -2.563 0.068 -2.342", "Zr 2.487 2.412 0.293", "Zr -2.531 2.396 0.276", "Hf 0.014 2.384 2.610", "O -0.739 3.379 0.849", "Hf -0.026 2.392 -2.674", "Zr 2.532 -2.643 0.276", "Zr -2.575 -2.627 0.293", "Hf -0.021 -2.712 2.575", "Hf -0.030 -2.640 -2.675", "Zr 2.467 0.029 2.916", "Zr -2.551 0.031 2.919"]}, "notes_on_the_results": {"doubts": ["By symmetry the defect's site is alike in both domains, so the 0.03 eV between them comes from the cell's size, the walls' potential or a missed form.", "The clean barrier in this cell is 11% below that of the same wall in its narrowest cell, for equal areas."]}, "run_times": ["r²SCAN+rVV10 relaxation of the unit cell in our DFT code, with starts or steps proposed by the learned potential PET-MAD, and its Berry phases (12 atoms): 55 s on 8 vCPUs (AMD EPYC).", "r²SCAN+rVV10 relaxations and elastic bands of a clean wall in our DFT code, with starts or steps proposed by the learned potential PET-MAD and a rough term for long-range fields (96 atoms): 2,003 s on 16 vCPUs (AMD EPYC).", "r²SCAN+rVV10 single points in our DFT code, with a search for lower electronic states, 3 runs (96 to 192 atoms): 882 to 8,413 s each on 16 vCPUs (AMD EPYC, Intel Xeon).", "r²SCAN+rVV10 relaxations and elastic bands of the clean wall in the defect's cell, in our DFT code, with starts or steps proposed by the learned potential PET-MAD (192 atoms): 2,505 s on 32 vCPUs (AMD EPYC).", "r²SCAN+rVV10 relaxations of the defect with the wall at one place, in our DFT code, with starts or steps proposed by the learned potential PET-MAD, 8 runs (192 atoms): 197 to 1,543 s each on 16 vCPUs (AMD EPYC, Intel Xeon).", "r²SCAN+rVV10 relaxations in our DFT code, where the defect's forms at the wall's places differed, from each other's: 6 s on 16 vCPUs (Intel Xeon).", "a search by the learned potential PET-MAD for forms of the defect with one anion moved far, and r²SCAN+rVV10 relaxations in our DFT code of any low ones, 8 runs: 103 to 225 s each on 16 vCPUs (AMD EPYC, Intel Xeon).", "r²SCAN+rVV10 elastic bands of one step of the wall, in our DFT code, with starts or steps proposed by the learned potential PET-MAD, 5 runs (192 atoms): 1,383 to 1,919 s each on 16 vCPUs (AMD EPYC, Intel Xeon).", "r²SCAN relaxation of the unit cell in our DFT code, with starts or steps proposed by the learned potential PET-MAD, and its Berry phases (12 atoms): 61 s on 8 vCPUs (AMD EPYC).", "r²SCAN single points in our DFT code, with a search for lower electronic states, 2 runs (192 atoms): 1,176 to 2,495 s each on 16 vCPUs (AMD EPYC, Intel Xeon).", "PBEsol relaxation of the unit cell in our DFT code, with starts or steps proposed by the learned potential PET-MAD, and its Berry phases (12 atoms): 62 s on 8 vCPUs (AMD EPYC).", "PBEsol single points in our DFT code, with a search for lower electronic states, 2 runs (192 atoms): 437 to 961 s each on 16 vCPUs (AMD EPYC, Intel Xeon).", "LDA relaxation of the unit cell in our DFT code, with starts or steps proposed by the learned potential PET-MAD, and its Berry phases (12 atoms): 55 s on 8 vCPUs (AMD EPYC).", "LDA single points in our DFT code, with a search for lower electronic states, 2 runs (192 atoms): 300 to 513 s each on 16 vCPUs (AMD EPYC).", "HSE06 relaxation of the unit cell in our DFT code, with starts or steps proposed by the learned potential PET-MAD (12 atoms): 60 s on 8 vCPUs (AMD EPYC).", "HSE06 single points in our DFT code, with a search for lower electronic states, 2 runs (192 atoms): 170 to 301 s each on one H100."]}